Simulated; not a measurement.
{"formula": "C4H7NO6P2S2", "space_group": "P-1", "property": "refractive index and optical absorption", "method": {"name": "r²SCAN+rVV10 by independent particles, moved to HSE06's gap, without excitons, local fields, phonons or spin–orbit coupling", "program": "dft", "known_error": "In our tests on 54 crystals with direct gaps over 1.2 eV, it missed the refractive index measured below the gap by 3% on average, while Abbe numbers were about a quarter too high, and absorption near the edge was often only half the measured."}, "notes": ["Local fields would lower the index and the absorption most for light polarised perpendicular to its chains.", "The onsets share the error of HSE06's gap. In our tests on 150 semiconductors to which it gave 1 to 4 eV, HSE06 missed the measured gap by 0.3 eV on average, and was up to about 1 eV too narrow in ionic ones.", "Coordinates of k are in the reciprocal axes of the conventional cell.", "The remaining notes are on the crystal's structure and ground state.", "The gap in r²SCAN+rVV10 is typically 20 to 30% too narrow, by our tests."], "values": {"refractive_index_at_long_wavelengths": 1.79, "electronic_permittivity": 3.22, "refractive_index_at_589_nm": 1.84, "refractive_index_at_589_nm_by_polarisation": {"at 20° from a": 1.66, "at 47° from c": 1.84, "at 23° from b": 1.99}, "birefringence_at_long_wavelengths": 0.279, "birefringence_at_589_nm": 0.33, "abbe_number": 25, "onset_of_direct_absorption_at_1_per_μm_eV": 3.97, "onset_above_band_gap_eV": 0.1, "onset_of_direct_absorption_at_10_per_μm_eV": 4.08, "direct_absorption_at_589_nm_per_μm": 0, "efficiency_of_an_ideal_solar_cell_0.5_μm_thick_by_direct_absorption_percent": 0.0}, "structure": {"cell": {"a": 7.29, "b": 7.718, "c": 8.952, "alpha": 68.11, "beta": 85.3, "gamma": 82.59}, "sites": [["C", "2i", 0.1895, 0.0154, 0.3771], ["C", "2i", 0.2431, 0.8588, 0.5038], ["C", "2i", 0.2614, 0.252, 0.8128], ["C", "2i", 0.2633, 0.1497, 0.5481], ["H", "2i", 0.0167, 0.6691, 0.9051], ["H", "2i", 0.1382, 0.0241, 0.2646], ["H", "2i", 0.1408, 0.3063, 0.3252], ["H", "2i", 0.2404, 0.7147, 0.5165], ["H", "2i", 0.2752, 0.0982, 0.8639], ["H", "2i", 0.2654, 0.7834, 0.1605], ["H", "2i", 0.4279, 0.3721, 0.1237], ["P", "2i", 0.0223, 0.3396, 0.8475], ["P", "2i", 0.4463, 0.3215, 0.896], ["O", "2i", 0.0136, 0.5509, 0.7964], ["O", "2i", 0.0208, 0.7546, 0.9666], ["O", "2i", 0.0973, 0.7326, 0.2408], ["O", "2i", 0.3702, 0.297, 0.0694], ["O", "2i", 0.3892, 0.8299, 0.0945], ["O", "2i", 0.4881, 0.518, 0.7956], ["N", "2i", 0.2006, 0.1766, 0.405], ["S", "2i", 0.3109, 0.3357, 0.5955], ["S", "2i", 0.3123, 0.9154, 0.6573]], "relaxed_in": "r²SCAN+rVV10", "starting_structure": "a measured one from the Crystallography Open Database"}, "ground_state": {"method": "r²SCAN+rVV10", "program": "dft", "energy_above_hull_meV_per_atom": 165, "magnetic_order": "none"}, "notes_on_the_results": {"notes": ["Every transition is moved up by 0.83 eV, which makes the least direct gap 3.97 eV, as in HSE06. The band gap in HSE06 is 3.87 eV, and without phonons nothing is absorbed between the two.", "The transition across r²SCAN+rVV10's least direct gap, at a point near k = (0.19, 0.27, 0.19), is weak: its Kane energy 2|p|²/m is 0.20 eV, as a mean over polarisations. The first transition at that point whose mean Kane energy is 1 eV or more lies 0.32 eV higher.", "Some polarisation reaches 1 per μm at 3.97 eV, and each has done so by 5.14 eV. But they don't all reach it at once until 5.50 eV.", "Up to 11 eV, the mean ε₂, smoothed by 0.1 eV, has peaks of 3.5 at 4.3 eV, 2.0 at 6.2 eV, 2.1 at 8.1 eV and 3.7 at 10.1 eV."]}, "run_times": {"this_property": ["HSE06 single point with band energies (44 atoms, 18 k-points, bands at 7 k-points): 21 s on 16 vCPUs (AMD EPYC).", "r²SCAN+rVV10 single point with independent-particle optics (44 atoms, 36 k-points, 18-point k-mesh for the optics, 196 bands, k·p interpolation between the k-points): 31 s on 16 vCPUs (AMD EPYC).", "r²SCAN+rVV10 single point with independent-particle optics (44 atoms, 36 k-points, 1 k-point for the optics, 63 empty bands): 21 s on 16 vCPUs (AMD EPYC).", "Together these used 19 vCPU-minutes."]}}